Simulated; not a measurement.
{"formula": "C34H20", "space_group": "C2", "property": "spin–orbit splittings at the band edges", "method": {"name": "r²SCAN with spin–orbit coupling", "program": "dft", "known_error": "In our tests on 11 semiconductors with no atom heavier than tellurium, r²SCAN's split-off energies were typically 5% under the measured ones (in Carrier and Wei, arXiv:cond-mat/0403409), while its gaps are usually too narrow, and its spin splittings have had only one test against measurement (Sakano et al., arXiv:1205.3005)."}, "notes": ["The bands, and so the gap, were made self-consistent with spin–orbit coupling, with no atom moved.", "Coordinates of k are in the reciprocal axes of the conventional cell.", "The remaining notes are on the crystal's structure and ground state.", "In a crystal of molecules, the gap in r²SCAN+rVV10 was typically 35 to 45% narrower than by G₀W₀ in our tests."], "values": {"r²SCAN_gap_without_the_coupling_eV": 2.3, "r²SCAN_gap_with_the_coupling_eV": 2.3, "valence_top_at": "near k = (0.52, 0.02, −0.37)", "conduction_bottom_at": "near k = (0.58, 0, −0.33)", "valence_spin_splitting_meV": 0, "conduction_spin_splitting_meV": 0}, "structure": {"cell": {"a": 16.265, "b": 8.418, "c": 10.895, "beta": 128.51}, "sites": [["C", "4c", 0.0161, 0, 0.0748], ["C", "4c", 0.0399, 0.5406, 0.7266], ["C", "4c", 0.0463, 0.0996, 0.7802], ["C", "4c", 0.051, 0.5316, 0.3887], ["C", "4c", 0.0587, 0.9949, 0.8909], ["C", "4c", 0.1201, 0.1077, 0.7556], ["C", "4c", 0.1281, 0.0103, 0.2143], ["C", "4c", 0.1439, 0.8898, 0.9682], ["C", "4c", 0.1363, 0.5358, 0.1727], ["C", "4c", 0.1587, 0.524, 0.5218], ["C", "4c", 0.1694, 0.9051, 0.3397], ["C", "4c", 0.1944, 0.1259, 0.2257], ["C", "4c", 0.2084, 0.0079, 0.8399], ["C", "4c", 0.2008, 0.6342, 0.6443], ["C", "4c", 0.2172, 0.8954, 0.9428], ["C", "4c", 0.2099, 0.5225, 0.1719], ["C", "4c", 0.2252, 0.4097, 0.5313], ["H", "4c", 0.0202, 0.1801, 0.2832], ["H", "4c", 0.0728, 0.5457, 0.1773], ["H", "4c", 0.1207, 0.5479, 0.8267], ["H", "4c", 0.1116, 0.1942, 0.6745], ["H", "4c", 0.1186, 0.8172, 0.3344], ["H", "4c", 0.153, 0.8041, 0.05], ["H", "4c", 0.1506, 0.7257, 0.6356], ["H", "4c", 0.1622, 0.2116, 0.1321], ["H", "4c", 0.1942, 0.3257, 0.4364], ["H", "4c", 0.2165, 0.3146, -0.0053]], "relaxed_in": "r²SCAN+rVV10", "starting_structure": "a measured one from the Crystallography Open Database"}, "ground_state": {"method": "r²SCAN+rVV10", "program": "dft", "energy_above_hull_meV_per_atom": 336, "magnetic_order": "none"}, "notes_on_the_results": {"notes": ["Without the coupling, neither edge is a threefold level that lies clear of the other bands, so no split-off energy is given.", "Spins at the valence edge: the band's two branches lie within 1 meV of each other. The edge lies 0.194 Å⁻¹ from the zone-boundary point k = (1, 0, −0.5), where time reversal makes them meet, and 35 meV higher than the band there. That is more than the splitting, so the edge has been moved by something else, and no linear coefficient describes it.", "Spins at the conduction edge: the band's two branches lie within 1 meV of each other. The edge lies 0.161 Å⁻¹ from the zone-boundary point k = (1, 0, −0.5), where time reversal makes them meet, and 10 meV lower than the band there. That is more than the splitting, so the edge has been moved by something else, and no linear coefficient describes it.", "The remaining notes are on the crystal's structure and ground state.", "Its volume ends 8% smaller than in the measured structure from which it began. The calculation leaves out thermal and zero-point expansion."]}, "run_times": {"this_property": ["r²SCAN single point, 2 runs (54 atoms): 17 s (72 k-points) and 19 s (24 k-points) on 16 vCPUs.", "r²SCAN single point with band energies, 3 runs (54 atoms, 24 k-points): from 19 s (bands at 36 k-points) to 29 s (bands at 48 k-points) on 16 vCPUs (AMD EPYC), summing to 70 s.", "r²SCAN+SOC single point with band energies (54 atoms, 24 k-points, with a search for the band edges over many further k-points): 89 s on 16 vCPUs (AMD EPYC).", "Together these used 52 vCPU-minutes."]}}